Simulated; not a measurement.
{"formula": "CaMg3Cu2", "space_group": "P6/mmm", "property": "electric field gradients and quadrupole couplings", "method": {"name": "r²SCAN", "program": "dft", "known_error": "In our tests on 74 crystals, 83 quadrupole couplings of various elements lay typically 10% from the measured ones, and within 25% four times in five, though small ones can be far off."}, "notes": ["The gradients are for atoms at rest. Vzz is the tensor's principal value of largest size. A coupling is the size of eQVzz/h, for the isotope's tabulated quadrupole moment Q (Stone, IAEA, INDC(NDS)-0833, 2021). A site's number counts its element's sites in the structure's order."], "caution": "Some of these results are doubtful; see the notes after them.", "values": {"sites": {"Ca1": {"Vzz_1e21_V_per_m2": 2.79, "asymmetry": 0.0, "isotope": "43Ca", "quadrupole_coupling_size_MHz": 2.75, "highest_NQR_line_MHz": 0.589}, "Ca2": {"Vzz_1e21_V_per_m2": 0.52, "asymmetry": 0.0, "isotope": "43Ca", "quadrupole_coupling_size_MHz": 0.515, "highest_NQR_line_MHz": 0.11}, "Mg1": {"Vzz_1e21_V_per_m2": -1.3, "asymmetry": 0.35, "isotope": "25Mg", "quadrupole_coupling_size_MHz": 6.25, "highest_NQR_line_MHz": 1.83}, "Mg2": {"Vzz_1e21_V_per_m2": 1.44, "asymmetry": 0.27, "isotope": "25Mg", "quadrupole_coupling_size_MHz": 6.95, "highest_NQR_line_MHz": 2.06}, "Cu": {"Vzz_1e21_V_per_m2": 1.65, "asymmetry": 0.1, "Vzz_axis": "at right angles to c", "isotope": "63Cu", "quadrupole_coupling_size_MHz": 8.79, "highest_NQR_line_MHz": 4.4}}}, "structure": {"cell": {"a": 9.839, "c": 4.425}, "sites": [["Ca", "1a", 0, 0, 0], ["Ca", "2d", "1/3", "2/3", 0.5], ["Mg", "3f", 0.5, 0, 0], ["Mg", "6k", 0.2977, 0, 0.5], ["Cu", "6l", 0.1794, 0.3588, 0]], "relaxed_in": "r²SCAN", "starting_structure": "a calculated one from the Alexandria database"}, "ground_state": {"method": "r²SCAN", "program": "dft", "energy_above_hull_meV_per_atom": 59, "magnetic_order": "none"}, "notes_on_the_results": {"notes": ["Among the atoms of Cu, Vzz lies along 3 different directions.", "By Löwdin's projections, Cu's d orbitals hold 9.85 electrons, and dxy + dx²−y² − (dxz + dyz)/2 − dz² is 0.00, with z along the axis of Vzz. These counts move charge from anions to cations, so they compare only between sites with like neighbours, and to about 0.03 electron. A positive imbalance makes Vzz more positive, but uneven p orbitals, which aren't counted, often outweigh it.", "At Ca1, Ca2, Mg1 and Mg2, a coarser mesh of k-points may change the gradient by up to a quarter, or by 0.04 × 10²¹ V/m² where it is small."]}, "run_times": {"this_property": ["r²SCAN single point with electric field gradients (18 atoms, 735 k-points): 17 s on 16 vCPUs (AMD EPYC).", "r²SCAN single point with electric field gradients (18 atoms, 275 k-points): 34 s on 4 vCPUs (Intel Xeon).", "r²SCAN single point (18 atoms, 275 k-points): 72 s on 4 vCPUs (Intel Xeon).", "Together these used 12 vCPU-minutes."]}}